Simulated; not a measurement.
{"film": "amorphous In–Ga–Zn oxide (In:Ga:Zn = 3:2:1)", "defect": "an oxygen vacancy", "method": "Plane-wave PAW DFT in VASP 6.6.1, with the potentials In_d, Ga_d_GW, Zn, O and H, at 450 eV, in a periodic amorphous cell of about 72 metal atoms, made self-consistent at the one k-point (¼, ¼, ¼). Each run begins with a rough one in PBEsol, which in a charged cell gives a BRMIX warning, as it starts from neutral atoms. Every run is a single point at a structure that r²SCAN relaxed in our DFT code, in a cell that a learned potential had quenched. A defect's structure is a minimum from a search about one site. It needn't be the lowest there, nor its charge the stable one. The cell has one defect for about 100 O, and a uniform background cancels any charge. Its O are matched to the perfect film's by the least movement, which also names any vacant site, and a distance from the defect is from the nearest of that site and its H. r²SCAN and LAK are meta-GGAs, and HSE06 is a screened hybrid. A hyperfine coupling, as ESR or ENDOR sees it, is between the cell's one unpaired electron and a nucleus, with the atoms at rest, scalar relativity and no spin–orbit coupling. It has an isotropic (Fermi contact) part and a dipolar one, and its principal values include both. The core's polarisation is included for O, and left out for the metals. The nuclear g-factors are 5.586 for ¹H, −0.758 for ¹⁷O, 1.231 for ¹¹⁵In, 1.344 for ⁶⁹Ga and 0.350 for ⁶⁷Zn, from PySCF's table. An atom's spin is that within its own sphere, so the atoms' spins add up to less than one, and H's small sphere holds only about 37% of a neutral H atom's. The spread is the share of the atoms over which the spin lies, by the participation ratio of their spins' sizes. The pattern's standard deviation is that in field of all the ESR lines together, resolved splittings included, from the couplings of all the cell's In, Ga and H, taken as those isotopes, over all directions, at a g of 2 and in a much greater field. It isn't one line's width, and where one nucleus gives most of it, ESR may see separate lines. In, Ga and Zn count as bonded to O within 2.65, 2.35 and 2.5 Å, and to H within 2.45, 2.2 and 2.25, and H to O within 1.3.", "film's_making": "The film is modelled by 8 cubic, periodic and stoichiometric cells of 174 atoms, with no surface and no hydrogen of their own. A learned potential cooled each from a melt, at 10 K/ps from 1,900 to 700 K, at no pressure. r²SCAN relaxed the cells to zero pressure, though a cube keeps a shear stress of about 1 GPa, and aged them: it put a vacancy (neutral, and +2) or a proton at each O, or a hydride beside each metal atom, relaxed, undid that and relaxed again, and kept any form that was over 0.04 eV lower with no O–O or metal–metal bond. A wider search can still find lower ones. A sputtered or ALD film isn't made so, and its structure may differ.", "known_errors": "Such a form is almost never the stable one, and many sites have none. Of about 2,100, 99% lay over the mean of the two neighbouring charges in HSE06, and a neutral H atom by 1.7 to 3.2 eV. In eight small radicals in r²SCAN, each element's largest principal values were on average within 3% of those of PySCF with all electrons. In another, whose spin lies in a p orbital of O, r²SCAN's isotropic part there was 50% too large, and HSE06's 4%. At a Zn with spin in its d shell, the core's term that is left out can exceed the isotropic coupling. In six defects' cells in r²SCAN, four k-points moved the largest isotropic coupling by at most 3%, though in three the gap closed, so a larger cell, which wasn't tried, might not hold the electron so. LAK's and HSE06's values are at r²SCAN's structure, and would differ at their own. No second code has repeated a film.", "lab_check": "Against the largest principal values at ten nuclei, of interstitial Zn in ZnSe, H in CaF₂, muonium in MgO and the radicals ZnH, GaO and InO, HSE06's median miss was 5%, with eight within 30%, which passes our bars of 15% and three quarters. r²SCAN's was 5%, and LAK's 6%. But the only Ga and In among them, in GaO and InO, were 46 and 68% too small in HSE06, 30 and 44% in r²SCAN, and 10 and 12% in LAK. We found no measured coupling of a vacancy, or in a film.", "series": "Hyperfine couplings: oxygen vacancies in amorphous In–Ga–Zn oxide (In:Ga:Zn = 3:2:1)", "cell": {"name": "cell 3, site 129", "atoms_with_no_defect": "In36 Ga24 Zn12 O102", "side_Å": 12.99, "film's_density_g/cm³": 6.15}, "charge": "+1", "metals_about_the_vacant_site_in_the_perfect_film": "InGaZn2", "atoms_within_4_Å_of_the_defect_or_described_below,_by_their_numbers_in_this_cell,_xyz_in_Å": "the vacant site: 0.00 0.00 0.00; O 90: -0.60 -1.76 0.13; Ga 56: 0.59 -1.39 -1.21; Zn 60: -2.10 -0.26 -0.42; Zn 68: 1.42 0.93 -1.47; In 12: 1.07 1.11 1.82; O 152: -1.09 -0.09 -2.15; O 128: 1.20 2.21 -0.01; O 101: 0.35 -0.73 2.60; O 91: -2.20 1.66 0.12; O 166: 2.77 -0.18 1.31; O 117: -0.64 2.34 2.31; O 165: 2.33 -2.13 -1.33; In 20: -0.62 3.37 0.42; Ga 47: -1.32 -1.48 2.84; O 130: 0.19 -2.45 -2.80; Zn 70: -2.65 1.60 2.12; O 98: 1.02 1.64 -3.22; In 22: -1.43 1.85 -2.97; O 106: 3.45 1.19 -1.27; O 110: -2.60 -0.19 2.90; In 6: -0.69 -3.75 0.99; O 125: -3.81 -1.08 -0.30; O 132: -0.79 3.47 -1.78; In 34: 2.30 -1.60 2.84; In 2: 2.78 -3.87 -0.16", "about_this_form": ["In r²SCAN this form's highest filled level lies over the conduction edge or within 0.6 eV of it, so in a larger cell the band may take its electrons."], "electrons": "one more than O²⁻, OH⁻, H⁻ and H₂ need", "spin's_spread": {"r²SCAN": 0.046, "LAK": 0.043, "HSE06": 0.041}, "atom_with_the_most_spin_in_its_sphere": {"r²SCAN": "Ga 56", "LAK": "Ga 56", "HSE06": "Ga 56"}, "nuclei,_which_are_any_H_and_the_atoms_with_the_most_spin_or_contact_density": [{"nucleus": "⁶⁹Ga of atom 56", "neighbours": "O at 1.83, 1.90, 1.95 and 2.32 Å; nearest metal Zn at 2.48 Å", "from_the_defect_Å": 1.93, "in_the_perfect_film": "O at 1.81, 1.83, 1.87 and 1.99 Å; nearest metal In at 3.04 Å", "moved_from_there_Å": 1.45, "spin_in_s,_p_and_d": {"r²SCAN": "0.063 0.079 0.016", "LAK": "0.067 0.084 0.015", "HSE06": "0.071 0.087 0.018"}, "isotropic_coupling_MHz": {"r²SCAN": 1192, "LAK": 1256, "HSE06": 1327}, "principal_values_MHz": {"r²SCAN": [1134, 1140, 1303], "LAK": [1191, 1196, 1380], "HSE06": [1264, 1269, 1447]}}, {"nucleus": "⁶⁷Zn of atom 68", "neighbours": "O at 1.93, 1.96 and 2.05 Å; nearest metal Ga at 2.48 Å", "from_the_defect_Å": 2.25, "in_the_perfect_film": "O at 1.89, 1.94, 2.03 and 2.21 Å; nearest metal In at 2.97 Å", "moved_from_there_Å": 0.97, "spin_in_s,_p_and_d": {"r²SCAN": "0.069 0.068 0.010", "LAK": "0.075 0.075 0.007", "HSE06": "0.076 0.071 0.010"}, "isotropic_coupling_MHz": {"r²SCAN": 313, "LAK": 325, "HSE06": 332}, "principal_values_MHz": {"r²SCAN": [298, 302, 338], "LAK": [310, 313, 353], "HSE06": [318, 320, 359]}}, {"nucleus": "¹⁷O of atom 152", "neighbours_(and_how_many_O_each_metal_has)": "Zn at 2.01 Å (4 O), In at 2.14 Å (6 O), In at 2.16 Å (5 O), Ga at 2.32 Å (4 O)", "from_the_defect_Å": 2.41, "in_the_perfect_film": "Zn at 1.97 Å (4 O), In at 2.07 Å (6 O), In at 2.13 Å (5 O), Zn at 2.21 Å (4 O)", "moved_from_there_Å": 0.43, "spin_in_s,_p_and_d": {"r²SCAN": "0.009 0.084 0.000", "LAK": "0.009 0.085 0.000", "HSE06": "0.010 0.083 0.000"}, "isotropic_coupling_MHz": {"r²SCAN": -83, "LAK": -85, "HSE06": -84}, "principal_values_MHz": {"r²SCAN": [-66, -67, -115], "LAK": [-70, -71, -116], "HSE06": [-68, -68, -117]}}, {"nucleus": "¹⁷O of atom 165", "neighbours_(and_how_many_O_each_metal_has)": "Ga at 1.90 Å (4 O), In at 2.14 Å (5 O), In at 2.19 Å (6 O)", "from_the_defect_Å": 3.43, "in_the_perfect_film": "Ga at 1.81 Å (4 O), In at 2.13 Å (5 O), In at 2.22 Å (6 O)", "moved_from_there_Å": 0.29, "spin_in_s,_p_and_d": {"r²SCAN": "0.008 0.072 0.000", "LAK": "0.008 0.076 0.000", "HSE06": "0.009 0.072 0.000"}, "isotropic_coupling_MHz": {"r²SCAN": -71, "LAK": -75, "HSE06": -73}, "principal_values_MHz": {"r²SCAN": [-57, -57, -100], "LAK": [-61, -62, -103], "HSE06": [-58, -59, -102]}}, {"nucleus": "¹¹⁵In of atom 2", "neighbours": "O at 2.07, 2.09, 2.14, 2.14 and 2.23 Å; nearest metal Ga at 3.11 Å", "from_the_defect_Å": 4.77, "in_the_perfect_film": "O at 2.08, 2.11, 2.13, 2.16 and 2.18 Å; nearest metal Ga at 3.08 Å", "moved_from_there_Å": 0.21, "spin_in_s,_p_and_d": {"r²SCAN": "0.003 0.003 0.002", "LAK": "0.003 0.003 0.002", "HSE06": "0.003 0.003 0.002"}, "isotropic_coupling_MHz": {"r²SCAN": 103, "LAK": 89, "HSE06": 87}, "principal_values_MHz": {"r²SCAN": [99, 100, 111], "LAK": [85, 85, 98], "HSE06": [83, 84, 96]}}, {"nucleus": "¹¹⁵In of atom 6", "neighbours": "O at 2.10, 2.12, 2.12, 2.17 and 2.19 Å; nearest metal Ga at 3.00 Å", "from_the_defect_Å": 3.94, "in_the_perfect_film": "O at 2.06, 2.07, 2.13, 2.14 and 2.17 Å; nearest metal Ga at 3.11 Å", "moved_from_there_Å": 0.46, "spin_in_s,_p_and_d": {"r²SCAN": "0.004 0.001 0.001", "LAK": "0.003 0.001 0.000", "HSE06": "0.004 0.002 0.001"}, "isotropic_coupling_MHz": {"r²SCAN": 126, "LAK": 98, "HSE06": 103}, "principal_values_MHz": {"r²SCAN": [124, 124, 131], "LAK": [96, 96, 102], "HSE06": [101, 101, 108]}}], "ESR_pattern's_standard_deviation_mT": {"whole": {"r²SCAN": 52.2, "LAK": 52.8, "HSE06": 55.7}, "without_the_nucleus_that_adds_most": {"r²SCAN": 21.2, "LAK": 16.0, "HSE06": 16.7}}, "run_times": ["r²SCAN single point with spin, and hyperfine couplings, in VASP (173 atoms): 2,545 s on 16 vCPUs (Intel Xeon).", "LAK single point with spin, and hyperfine couplings, in VASP (173 atoms): 2,117 s on 16 vCPUs (Intel Xeon).", "HSE06 single point with spin, and hyperfine couplings, in VASP (173 atoms): 5,328 s on 32 vCPUs (AMD EPYC)."]}